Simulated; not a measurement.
{"formula": "Y3Pd4", "space_group": "R-3", "property": "relaxed structure and formation energy", "method": {"name": "r²SCAN", "program": "dft", "known_error": "On alloys and other crystals with few anions or none in our tests, it missed measured formation enthalpies by 0.05 eV per atom and volumes by 1.5% on average. Its competing phases and elements may have used one too. Put on one zero, their energies agreed within 0.13 meV per atom in nine of ten, but about one magnetic run in fifty ended in another state."}, "notes": ["A learned potential took the relaxation's first steps, and DFT finished it. No distortion of lower symmetry was looked for, except any that an order of spins or orbitals brings, so the crystal may be unstable against one.", "The hull is built from a list of measured and predicted phases of these elements, in the same method. Most of those were relaxed by a learned potential and then loosely by DFT, which in a few left the potential's cell as it was.", "In our tests the cohesive energies of 22 transition metals missed by 0.4 eV per atom on average, and a compound carries its elements' errors in proportion.", "The states at the Fermi level are averaged over about 0.1 eV.", "A label such as Pd1 counts that element's sites, in the structure's order.", "Our list of phases has no other structure of this formula, so none was compared."], "values": {"formation_energy_eV_per_atom": -0.934, "energy_above_hull_meV_per_atom": 0, "cohesive_energy_eV_per_atom": 5.04, "band_gap_eV": 0.0, "states_at_fermi_level_per_eV_per_atom": 0.39, "unenhanced_sommerfeld_coefficient_mJ_per_K2_per_mol_of_atoms": 0.91, "density_g_per_cm3": 7.98, "volume_Å3_per_atom": 20.58, "magnetic_order": "none", "dimensions_of_bonding": 3, "is_polar": false, "nearest_neighbours_Å": {"Y–Pd": 2.85, "Pd–Pd": 2.86}, "neighbours": {"Y": "9 Pd at 2.85 to 3.33 Å and 1 Y at 3.47 Å", "Pd1": "2 Pd at 2.86 Å and 6 Y at 2.89 Å", "Pd2": "8 Pd (2 at 2.86 and 6 at 3.52 Å) and 6 Y at 2.96 Å", "Pd3": "7 Y at 2.85 to 3.33 Å and 4 Pd (1 at 2.91, 2 at 2.97 and 1 at 3.52 Å)"}, "lowest_mixture_of_other_formulas": [{"formula": "Y3Pd5", "space_group": "Cmcm", "share_of_atoms": 0.571, "formation_energy_eV_per_atom": -0.93, "structure_is_from": "Alexandria"}, {"formula": "YPd", "space_group": "Cmcm", "share_of_atoms": 0.429, "formation_energy_eV_per_atom": -0.921, "structure_is_from": "the Materials Project"}], "energy_above_that_mixture_meV_per_atom": -8}, "measured": ["The measured enthalpy of formation is −0.962 ± 0.038 eV per atom, by direct-synthesis calorimetry, taken here to be of the form with space group R-3 (Selhaoui and Kleppa, Journal de Chimie Physique et de Physico-Chimie Biologique, 1993).", "A measured enthalpy of formation is usually for about 298 K, and from the elements in their standard states. It includes zero-point motion and the heat that the compound and its elements take up from 0 K, which a calculated formation energy leaves out.", "Measured: formation enthalpy -650 kJ/mol, or -0.962 eV per atom (give or take 0.038, by direct-synthesis calorimetry).", "Measured: formation enthalpy -649.6 kJ/mol (powder, direct synthesis calorimetry at 1473 K)."], "structure": {"cell": {"a": 13.205, "c": 5.725}, "sites": [["Y", "18f", 0.0406, 0.21, 0.2368], ["Pd", "3a", 0, 0, 0], ["Pd", "3b", 0, 0, 0.5], ["Pd", "18f", 0.0523, 0.2707, 0.7216]], "relaxed_in": "r²SCAN", "before_relaxation": {"source": "a calculated one from the Materials Project", "space_group": "R-3", "cell": {"a": 13.214, "c": 5.729}, "sites": [["Y", "18f", 0.0411, 0.21, 0.2369], ["Pd", "3a", 0, 0, 0], ["Pd", "3b", 0, 0, 0.5], ["Pd", "18f", 0.0527, 0.2711, 0.7218]]}}, "notes_on_the_results": {"notes": ["The formation energy is relative to hcp Y (ferromagnetic in r²SCAN, unlike the real metal; the moments lower it by about 40 meV per atom) and fcc Pd (ferromagnetic in r²SCAN, unlike the real metal; the moments lower it by about 10 meV per atom).", "The relaxed crystal is itself among the listed phases, one from the Materials Project, and the Materials Project or the COD lists a sample in its space group.", "No lower state came from starting with parallel spins."]}, "run_times": {"relaxation_and_ground_state": ["r²SCAN single point, 2 runs (14 atoms): 18 s (128 k-points, light settings) and 21 s (36 k-points, spin-polarised) on 4 vCPUs (AMD EPYC).", "r²SCAN single point, 3 runs (14 atoms): from 9 s to 10 s (both of those: 128 k-points, spin-polarised, light settings) on 16 vCPUs (AMD EPYC), summing to 29 s.", "r²SCAN relaxation (14 atoms, 135 k-points, 5 steps): 12 s on 16 vCPUs (AMD EPYC).", "r²SCAN single point with band energies (14 atoms, 175 k-points, bands at 154 k-points): 20 s on 16 vCPUs (AMD EPYC).", "Together these used 19 vCPU-minutes."]}}